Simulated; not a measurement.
{"formula": "YTa(PO4)2(SO4)", "space_group": "Cc", "property": "Bader charges", "method": {"name": "r²SCAN, with Bader's analysis of the density", "program": "our DFT code", "known_error": "In our tests on over 100 crystals, our DFT code's and VASP's mean charges of an element differed by 0.01 e in the median, and by about 0.3 e at most, in perchlorates, where our DFT code's match a calculation with all the electrons."}, "notes": ["Sites are numbered by element in the order of the structure's list, and are given only where an element's atoms differ by 0.05 e or more.", "A Bader charge is not an oxidation state: in a salt it's usually smaller, and in an alloy it also counts how the atoms share the space.", "Our own script averages the atoms' charges, and gives any maximum of the density on a bond between two like atoms of a non-metal or metalloid to those atoms.", "The values leave out spin–orbit coupling.", "The remaining notes are on the crystal's structure and ground state.", "In a wide-gap oxide of Ti, V, Nb, Ta, Mo or W, the gap in r²SCAN is typically 0 to 15% below the measured edge of absorption, by our tests."], "structure": {"cell": {"a": 15.49, "b": 8.919, "c": 9.241, "beta": 124.73}, "sites": [["Y", "4a", -0.0028, 0.2492, -0.008], ["Ta", "4a", 0.2169, 0.2606, 0.6487], ["P", "4a", 0.127, 0.4715, 0.8352], ["P", "4a", 0.4659, 0.3663, 0.8308], ["S", "4a", 0.2442, 0.0811, 0.3408], ["O", "4a", 0.0519, 0.4377, 0.1772], ["O", "4a", 0.0778, 0.3578, 0.8857], ["O", "4a", 0.0671, 0.2121, 0.491], ["O", "4a", 0.1606, 0.1615, 0.1894], ["O", "4a", 0.2019, 0.4212, 0.4962], ["O", "4a", 0.2028, 0.3874, 0.7992], ["O", "4a", 0.2306, 0.084, 0.8046], ["O", "4a", 0.2407, 0.105, 0.4973], ["O", "4a", 0.345, 0.1248, 0.377], ["O", "4a", 0.3688, 0.2773, 0.7996], ["O", "4a", 0.4601, 0.4744, 0.3763], ["O", "4a", 0.4646, 0.3523, 0.6689]], "relaxed_in": "r²SCAN", "starting_structure": "a calculated one from the Materials Project"}, "values": {"mean_charges_e": {"Y": 2.39, "Ta": 3.14, "P": 3.91, "S": 4.17, "O": -1.46}, "charges_of_unlike_sites_e": {"O1": -1.55, "O2": -1.55, "O3": -1.43, "O4": -1.44, "O5": -1.41, "O6": -1.39, "O7": -1.39, "O8": -1.4, "O9": -1.44, "O10": -1.42, "O11": -1.55, "O12": -1.54}, "mean_basin_volumes_Å3": {"Y": 12.8, "Ta": 9.2, "P": 2.8, "S": 3.4, "O": 16.9}}, "ground_state": {"method": "r²SCAN", "program": "our DFT code", "energy_above_hull_meV_per_atom": 36, "magnetic_order": "none"}, "notes_on_the_results": {"notes": ["The basins leave out 11% of the cell, where the density is under 0.001 electrons per bohr³."]}, "run_times": {"this_property": ["Our DFT code, r²SCAN single point with Bader charges (34 atoms, 72 k-points): 35 s on 16 vCPUs (AMD EPYC)."]}}